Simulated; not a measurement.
{"formula": "Na2Pu2O7", "space_group": "C2/m", "property": "band gap", "method": {"name": "HSE06, without phonons or spin–orbit coupling", "program": "dft", "known_error": "We have no test on such magnets, and in our tests on four magnetic dioxides of actinides HSE06 missed the measured gap by 0.3 eV on average."}, "notes": ["The least direct gap is taken within one spin.", "HSE06 with spin–orbit coupling isn't set up here for magnets.", "Spin–orbit coupling, which is left out, splits a partly filled f shell, and may change this gap markedly.", "Coordinates of k are in the reciprocal axes of the conventional cell.", "The remaining notes are on the crystal's structure and ground state.", "A partly filled 5f shell has several states in r²SCAN, and a calculation can end in one that is up to 0.1 eV per atom above the lowest, with another gap and another ranking of the magnetic orders.", "r²SCAN puts the filled 5f levels of plutonium too high and the empty ones too low, so the real gap may be much wider than r²SCAN's, as it was by 1.5 to 2 eV in our tests of three dioxides.", "The ground state's two gaps alone don't show whether spin–orbit coupling has inverted the bands.", "r²SCAN can choose the wrong magnetic order, or give one to a crystal that really has none."], "caution": "The crystal's structure or ground state is in some doubt; see the notes after the results.", "values": {"band_gap_eV": 1.86, "gap_type": "indirect, but nearly direct", "valence_top_at": "zone-boundary point k = (1, 0, 0)", "conduction_bottom_at": "Γ", "least_direct_gap_eV": 1.87, "least_direct_gap_at": "zone-boundary point k = (1, 0, 0)", "band_gap_with_spin_orbit_eV": null}, "structure": {"cell": {"a": 12.545, "b": 8, "c": 6.672, "beta": 110.92}, "sites": [["Na", "2a", 0, 0, 0], ["Na", "2b", 0, 0.5, 0], ["Na", "4h", 0, 0.2481, 0.5], ["Pu", "4e", 0.25, 0.25, 0], ["Pu", "4i", 0.2575, 0, 0.5448], ["O", "4i", 0.1021, 0, 0.4402], ["O", "4i", 0.2847, 0, 0.9242], ["O", "4i", 0.414, 0, 0.6346], ["O", "8j", 0.0956, 0.2133, 0.8988], ["O", "8j", 0.2409, 0.2861, 0.6926]], "relaxed_in": "r²SCAN", "starting_structure": "a guess, made by putting other elements into another crystal's structure, and relaxing or resizing it with learned potentials"}, "ground_state": {"method": "r²SCAN", "program": "dft", "energy_above_hull_meV_per_atom": 0, "band_gap_eV": 0.37, "band_gap_with_spin_orbit_eV": 0.22, "magnetic_order": "ferromagnetic", "kind_of_order_is_decided_in_this_method": false}, "notes_on_the_results": {"notes": ["Both edges belong to the majority spin.", "The remaining notes are on the crystal's structure and ground state.", "The ground state's moments on plutonium are the spins alone, without the orbital moments that spin–orbit coupling brings. The real moments on plutonium, and their order, may be quite different, or they may vanish.", "The magnetic order is undecided, since the lowest states are too close to rank with confidence."]}, "run_times": {"this_property": ["HSE06 single point with band energies, 2 runs (22 atoms, 3×3×3 k-mesh, bands at 6 k-points, spin-polarised): 8.2 to 10 min each on 16 vCPUs (Intel Xeon).", "PBEsol+U single point, 2 runs (22 atoms, 9 k-points, spin-polarised): 9 to 16 s each on 4 vCPUs (AMD EPYC).", "PBEsol+U search for the lowest filling of the orbitals (22 atoms, 9 k-points, spin-polarised, light settings): 60 s on 4 vCPUs (AMD EPYC).", "Together these used 5.0 vCPU-hours."]}}